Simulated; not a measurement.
{"fragment": "RhF", "formula": "RhF", "covered_by": "AlF*, 10 in the cell, or 9.9 a nm²", "face": "Rh(111)", "about": "Part of a network of reactions for the thermal atomic layer deposition of Rh on itself. The slab was cut from the crystal at rev-vdW-DF2's lattice (a = 3.811 Å), and is 6.6 Å thick, with its lowest 50% of atoms held. In rev-vdW-DF2's tests of this slab with Cl, CO and an adatom, a finer k-mesh than the energies' moved an energy of adsorption by up to 0.01 eV (0.6%), a wider cell (where the site was the same) by 0.04 eV (2.1%), and more held layers by 0.06 eV (3.0%), where the percentages are of those energies' mean size. The clean slab has no moment in rev-vdW-DF2, but r²SCAN+rVV10 has a magnetic state that is 3 meV an atom lower, which isn't used.", "method": "Plane-wave PAW DFT in our DFT code. rev-vdW-DF2 made the structures and vibrations, from starts that learned potentials proposed, and r²SCAN+rVV10, optB88-vdW and RPBE are single points on those structures. optB88-vdW is close kin to rev-vdW-DF2, so their agreement shows little. RPBE has no dispersion, so it binds large fragments too weakly, to the slab and to each other. A star marks what is adsorbed. Energies are electronic, with no zero-point energy unless they say so. PET-MAD ran with D3 dispersion. The slab is Rh64, with its lowest 32 atoms held, in a cell of 1.01 nm² by 25 Å, with a dipole correction. Its k-mesh is 2×2 shifted for structures and 3×3 shifted for energies, which are extrapolated from a Gaussian smearing of 0.2 eV. Each energy had a search for lower electronic states. rev-vdW-DF2's also tested for a magnet, and the other methods have spin only where it found one. In a bond or a structure the slab's atoms are marked (s) and the layer's (l), and z is from the slab's highest atom under the layer alone. Atoms count as bonded within 1.22 times the sum of their covalent radii plus 0.1 Å, and hollows of different stacking aren't told apart. Wavenumbers are with the slab held still, so by the reduced mass the stretch of a bond to one of its atoms is too low, by up to about half where that atom is much the lighter. The layer is held still too, so the stretch of a heavy atom's bond to one of its light atoms can be several times too low. The layer's copies are spectators, and whatever the equation names is added to them. Every structure has that same count, which stay whole on the slab but are arranged anew, and its energy is taken against the layer alone, as its own search arranged it, which needn't be the lowest way. What is added can squeeze the spectators into the rest of a small cell, which can cost more than on a wide face at this coverage. Only a metal atom that is added, bare or in a complex, may bond to spectators, and not if one of its ligands is their like. Any other bond to one counts as another species, and so as another step. Whether such a layer would form, or last at a process's temperature, isn't tested here.", "the_layer_alone_in_rev-vdW-DF2": {"copies_by_their_bonds": {"Al to 3 Rh": 10}, "contacts_of_bonding_length_between_copies": {"Al–F": 9, "Al–Al": 14}}, "known_errors": ["Against 9 binding energies of H, O and small molecules on Ru, Rh and Ir, derived from measurements, the mean absolute error was 0.33 eV (29% of the mean size) in rev-vdW-DF2, 0.49 (43%) in r²SCAN+rVV10, 0.33 (29%) in optB88-vdW and 0.29 (25%) in RPBE. In rev-vdW-DF2, all of them were too strong. RPBE's error is mostly that of NH₃ and two alkanes, which it binds too weakly or not at all. In rev-vdW-DF2, 7 differences between them of over 0.2 eV (0.61 on average) were 25% off, and 100% had the right sign. So rev-vdW-DF2 missed our pass mark (0.2 eV and 25%, with differences under 50% off and 85% right in sign). Trends between faces are barely tested. No measured case had a halogen, a precursor or a large ligand, or was on Mo or a compound.", "In all 26 whole reactions that were checked against tabulated enthalpies (of metal halides, carbonyls and RuO₄), all four methods put the way from the gaseous precursor to the film too far uphill, by a mean 1.6 to 1.9 eV a molecule (47% to 57% of the mean size). Their spread doesn't show this error, and how it's shared among the steps is unknown.", "That check is of clean faces. Among spectators only two values were checked, water's binding among O on Ru and CO's barrier to burning among O on Rh (with 0.44 of a layer, against the measured 0.5), and the mean absolute error was 0.18 eV (20% of the mean size) in rev-vdW-DF2, 0.33 (37%) in r²SCAN+rVV10, 0.18 (21%) in optB88-vdW and 0.27 (30%) in RPBE. These are too few for a pass.", "A lower arrangement may exist. A fragment that is no step's reactant has seldom had such a start.", "Of 161 random states and tops on covered faces, a search twice as long from another seed found one lower by over 0.1 eV for 29 (18%), by 1.12 eV at most, and only a higher one for 25. It found one for 1 of the 2 that had none.", "In 14 random cases with no spin in the narrower cells, VASP's r²SCAN+rVV10 gave the saddles' heights over their two ends within 0.008 eV of this program's on average (1.0% of their mean size), and 0.04 eV at worst."], "search": "The learned potential PET-MAD relaxed 72 starts, and then 32 changes to the lowest. Some were set aside, as it bonded to a spectator (46 starts); a spectator broke up (18 starts). Another learned potential relaxed the lowest again. DFT relaxed 2 of the proposed structures.", "reaction": "Rh(solid) + HF(g) → RhF* + 0.5 H2(g)", "its_energy_eV": {"covered": {"rev-vdW-DF2": 0.36, "r²SCAN+rVV10": 0.1, "optB88-vdW": 0.22, "RPBE": 0.73, "range": "0.63 eV, 179% of their mean size (0.26 eV without RPBE)", "signs": "agree"}, "clean": {"rev-vdW-DF2": 1.03, "r²SCAN+rVV10": 1.02, "optB88-vdW": 0.92, "RPBE": 1.01}}, "rise_from_the_clean_face_eV": {"rev-vdW-DF2": -0.67, "r²SCAN+rVV10": -0.92, "optB88-vdW": -0.7, "RPBE": -0.27, "range": "0.65 eV, 102% of their mean size (0.25 eV without RPBE)", "signs": "agree"}, "in_rev-vdW-DF2": {"bonded": "Rh to 3 Rh; Rh to a spectator's Al (×4)", "bonded_on_the_clean_face": "Rh to 3 Rh", "bonds_to_the_slab_Å": {"Rh1–Rh(s)": [2.72, 2.76, 2.77]}, "own_bonds_Å": {"Rh1–F2": 1.96}, "bader_charge_e": -1.71, "bader_charges_e": {"Rh1": -1.11, "F2": -0.61}, "work_function_eV": {"the_layer_alone": 4.93, "with_it": 5.66}, "wavenumbers_cm-1": "41 84 135 140 164 515", "to_the_nearest_spectators_Å": ["Rh1–Al(l) 2.44", "Rh1–Al(l) 2.47", "Rh1–Al(l) 2.57", "Rh1–Al(l) 2.64"], "structure_Å": "Rh1 0.00 0.00 2.02; F2 -0.80 0.48 3.74; Rh(s) -1.49 -0.70 -0.20; Rh(s) -0.20 1.58 -0.23; Rh(s) 1.18 -0.72 -0.32; Al(l) 2.41 0.10 1.66; Al(l) 1.13 -2.18 1.70; Al(l) 1.08 2.32 1.75; Al(l) -1.47 -2.19 1.91"}, "doubts": ["Some of these results are doubtful; see the notes after them."], "notes_on_the_results": {"doubts": ["In rev-vdW-DF2 1 of 2 starts of RhF* didn't stay as they were. The lowest of those bonded to a spectator, or changed or pushed off one, 1.68 eV below the given state, which may be short-lived."]}, "run_times": ["a search for a fragment's layers with the learned potential PET-MAD (104 atoms): 2,125 s on 16 vCPUs (AMD EPYC).", "anneals by molecular dynamics, and relaxations with a learned potential, and not DFT (84 atoms): 103 s on one shared H100.", "relaxations with a learned potential, and not DFT, 2 runs (84 to 86 atoms): 1 to 4 s each on one shared H100.", "rev-vdW-DF2 relaxation of a slab in our DFT code, 7 runs (84 to 86 atoms): 53 to 450 s each on 16 vCPUs (AMD EPYC, Intel Xeon).", "rev-vdW-DF2 single point on a slab in our DFT code, with a search for lower electronic states, 4 runs (84 to 86 atoms): 51 to 378 s each on 16 vCPUs (AMD EPYC, Intel Xeon).", "a search for a fragment's poses with the learned potential PET-MAD (66 atoms): 134 s on 16 vCPUs (AMD EPYC).", "a search for a fragment's poses among spectators with the learned potential PET-MAD (86 atoms): 709 s on 16 vCPUs (Intel Xeon).", "r²SCAN+rVV10 single point on a slab in our DFT code, with a search for lower electronic states, 2 runs (84 to 86 atoms): 192 to 510 s each on 16 vCPUs (AMD EPYC, Intel Xeon).", "optB88-vdW single point on a slab in our DFT code, with a search for lower electronic states, 2 runs (84 to 86 atoms): 77 to 113 s each on 16 vCPUs (AMD EPYC, Intel Xeon).", "RPBE single point on a slab in our DFT code, with a search for lower electronic states, 2 runs (84 to 86 atoms): 41 to 45 s each on 16 vCPUs (AMD EPYC).", "rev-vdW-DF2 force constants of an adsorbate by finite differences in our DFT code (86 atoms): 224 s on 16 vCPUs (Intel Xeon)."]}